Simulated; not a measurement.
{"formula": "AgCuPSe4", "space_group": "I-4", "property": "plasma frequency and Fermi velocity", "method": {"name": "r²SCAN+rVV10", "program": "The DFT code and BoltzTraP2 26.3.1", "known_error": "In our tests on 28 metals, its plasma frequencies missed the measured ones by 13% in the median and were mostly too high, most of all in the magnets Fe and FeSn, at 1.7 and 2.6 times the measured."}, "notes": ["BoltzTraP2 interpolated the bands from 186 irreducible k-points. The sums over the Fermi surface are at 300 K, without spin–orbit coupling. The plasma frequency is Drude's, unscreened. All electrons are taken to have one mean free path λ, which isn't calculated. Correlations that make electrons heavier are left out."], "values": {"plasma_frequency_eV": 1.91, "rms_fermi_velocity_1e5_m_per_s": 1.89, "resistivity_times_mean_free_path_1e-16_ohm_m2": 28.5, "lowest_plasma_frequency_eV": 1.66, "highest_plasma_frequency_eV": 2.03, "resistivity_times_mean_free_path_along_best_axis_1e-16_ohm_m2": 26.8, "resistivity_times_mean_free_path_along_worst_axis_1e-16_ohm_m2": 32.4}, "structure": {"cell": {"a": 6.094, "c": 9.164}, "sites": [["Ag", "2a", 0, 0, 0], ["Cu", "2b", 0, 0, 0.5], ["P", "2c", 0, 0.5, 0.25], ["Se", "8g", 0.2092, 0.2585, 0.3672]], "relaxed_in": "r²SCAN+rVV10", "starting_structure": "a calculated one from the Alexandria database"}, "ground_state": {"method": "r²SCAN+rVV10", "program": "dft", "energy_above_hull_meV_per_atom": 45, "magnetic_order": "none"}, "notes_on_the_results": {"notes": ["The plasma frequency is 2.03 eV in the ab plane and 1.66 along c, with a root mean square of 1.91. On their own k-mesh, these sums have 0.95 states per eV and atom at the Fermi level.", "The resistivity times λ is 26.8 × 10⁻¹⁶ Ω m² in the ab plane and 32.4 along c, with a harmonic mean of 28.5."]}, "run_times": {"this_property": ["r²SCAN+rVV10 single point with band energies (7 atoms, 300 k-points, bands at 67 k-points): 20 s on 4 vCPUs (AMD EPYC).", "r²SCAN+rVV10 single point with band energies, 2 runs (7 atoms, 300 k-points): 16 s (bands at 186 k-points) and 21 s (bands at 320 k-points) on 16 vCPUs (AMD EPYC).", "BoltzTraP2, band interpolation and Boltzmann transport, 2 runs (7 atoms, 3 bands): 3 s (67 irreducible k-points) and 3 s (186 irreducible k-points) on 4 vCPUs (Intel Xeon).", "Together these used 12 vCPU-minutes."]}}